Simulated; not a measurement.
{"formula": "Ca2NiH4", "space_group": "C2/c", "property": "refractive index and optical absorption", "method": {"name": "r²SCAN by independent particles, moved to HSE06's gap, without excitons, local fields, phonons or spin–orbit coupling", "program": "dft", "known_error": "In our tests on 54 crystals with direct gaps over 1.2 eV, it missed the refractive index measured below the gap by 3% on average, while Abbe numbers were about a quarter too high, and absorption near the edge was often only half the measured."}, "notes": ["The onsets share the error of HSE06's gap. In our tests on eight compounds of Cr, Fe, Co or Ni without moments, HSE06's gap was always wider than the measured one, by 0.5 to 2.3 eV, about as much as it lay above plain r²SCAN's.", "Coordinates of k are in the reciprocal axes of the conventional cell.", "The remaining notes are on the crystal's structure and ground state.", "The gap in r²SCAN is typically 20 to 30% too narrow, by our tests."], "values": {"refractive_index_at_long_wavelengths": 2.31, "electronic_permittivity": 5.34, "refractive_index_at_589_nm": 2.68, "refractive_index_at_589_nm_by_polarisation": {"at 53° from a": 2.54, "along b": 2.72, "at 32° from c": 2.76}, "birefringence_at_long_wavelengths": 0.064, "birefringence_at_589_nm": 0.219, "abbe_number": null, "onset_of_direct_absorption_at_1_per_μm_eV": 2.23, "onset_above_band_gap_eV": 0.09, "onset_of_direct_absorption_at_10_per_μm_eV": 2.55, "direct_absorption_at_589_nm_per_μm": 0, "efficiency_of_an_ideal_solar_cell_0.5_μm_thick_by_direct_absorption_percent": 16.9}, "structure": {"cell": {"a": 15.273, "b": 7.025, "c": 7.095, "beta": 111.12}, "sites": [["Ca", "4e", 0, -0.0023, 0.25], ["Ca", "4e", 0, 0.5079, 0.25], ["Ca", "8f", 0.2413, 0.0082, 0.9184], ["Ni", "8f", 0.1165, 0.2315, 0.0857], ["H", "8f", 0.008, 0.2668, 0.025], ["H", "8f", 0.1272, 0.0063, 0.0926], ["H", "8f", 0.1376, 0.2842, 0.8889], ["H", "8f", 0.1864, 0.3189, 0.2896]], "relaxed_in": "r²SCAN", "starting_structure": "a guess, made by putting other elements into another crystal's structure, and relaxing or resizing it with learned potentials"}, "ground_state": {"method": "r²SCAN", "program": "dft", "energy_above_hull_meV_per_atom": 10, "magnetic_order": "none"}, "notes_on_the_results": {"notes": ["Every transition is moved up by 0.78 eV, which makes the least direct gap 2.23 eV, as in HSE06. The band gap in HSE06 is 2.14 eV, and without phonons nothing is absorbed between the two.", "The transition across r²SCAN's least direct gap, at a point near k = (1, 0.11, 0), is weak: its Kane energy 2|p|²/m is 0.20 eV, as a mean over polarisations. No transition at that point up to 3.0 eV higher has a mean Kane energy of 1 eV.", "Some polarisation reaches 1 per μm at 2.23 eV, and at 2.48 eV all of them do, a spread of 0.25 eV. The first polarisation lies at 31° from c and the last at 55° from a, 87° apart.", "Up to 9 eV, the mean ε₂, smoothed by 0.1 eV, has a peak of 6.0 at 3.5 eV.", "The mean index rises by 0.4425 from 656 to 486 nm, for an Abbe number of 3.8, which doesn't count, since the crystal absorbs at or near those wavelengths.", "Sunlight (AM1.5G) offers 11.7 mA/cm² above the band gap of 2.14 eV, of which a film 500 nm thick on a mirror, with no reflection at its front, absorbs 10.0 by direct transitions. With only the radiative loss of a perfect absorber with that gap, a film's efficiency would be 16.9%."]}, "run_times": {"this_property": ["HSE06 single point with band energies (28 atoms, 48 k-points, bands at 8 k-points): 38 s on 16 vCPUs (AMD EPYC).", "r²SCAN single point with independent-particle optics (28 atoms, 48 k-points, 223 bands, k·p interpolation between the k-points): 3.6 min on 4 vCPUs (Intel Xeon).", "r²SCAN single point with independent-particle optics (28 atoms, 48 k-points, 1 k-point for the optics, 96 empty bands): 85 s on 4 vCPUs (Intel Xeon).", "Together these used 30 vCPU-minutes."]}}